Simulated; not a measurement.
{"formula": "Co2FeGe", "space_group": "P4/mmm", "property": "orbital make-up of the electronic states", "method": {"name": "r²SCAN, with Löwdin's projections of the states", "program": "our DFT code", "known_error": "In our tests on 61 crystals, our DFT code and VASP agreed within 0.05 eV on a centre and 1 point on a share nine times in ten, but another choice of orbitals often changes a share by 10 to 60% of itself, and typically moves a centre by 0.1 eV, or by 0.3 for an early metal's d and 0.7 for a metal's p."}, "notes": ["Our DFT code projects the states on free atoms' orbitals, made orthogonal by Löwdin's method, and our own script averages over energy, so counts and shares are approximate.", "A shell's centre is the mean energy of the middle 80% of its filled states, over all its element's atoms, and its marks are the means around their 10% and 90% points. Its count includes its share of the bonds, so a formally empty shell has one too.", "Energies are from the Fermi level, and states are counted down to −12 eV, or −17 for Ge 4s and Ge 4p. A shell may have gaps between its marks, so its centre is a mean and needn't be a level. Weight in a distant band can pull a mark far out, and the centre too.", "Densities of states are of both spins, and are converged to about 5%, except beside narrow peaks and in dips. Those at the Fermi level are averaged over about 0.1 eV, so beside a steep edge they take in its tail.", "The rest of the states lies in shells that aren't named, such as most elements' outer s, or in no orbital, as between the atoms. Most metals' empty p shells aren't projected on, so their neighbours' counts and shares take in part of that weight.", "The remaining notes are on the crystal's structure and ground state.", "r²SCAN puts the magnetic metals Cr, Fe and Co too low in energy beside many of their compounds, so one that has been made can seem unstable, most of all where that element is among its competing phases.", "r²SCAN can give a metal moments that are too large, or that the real one lacks, and can choose the wrong order."], "values": {"filled_shells": {"Co 3d": {"electrons_per_atom": 7.9, "centre_eV": -2.63, "lower_mark_eV": -4.9, "upper_mark_eV": -1.1}, "Fe 3d": {"electrons_per_atom": 6.6, "centre_eV": -3.64, "lower_mark_eV": -5.6, "upper_mark_eV": -1.8}, "Ge 4s": {"electrons_per_atom": 1.4, "centre_eV": -10.19, "lower_mark_eV": -12.3, "upper_mark_eV": -4.5}, "Ge 4p": {"electrons_per_atom": 3.2, "centre_eV": -5.07, "lower_mark_eV": -8.1, "upper_mark_eV": -1.7}}, "states_at_the_fermi_level_per_eV_per_atom": 0.24, "mean_states_per_eV_per_atom_in_ranges_from_the_fermi_level": {"−1.5 to 0 eV": 0.73, "−0.3 to 0 eV": 0.21, "0 to 0.3 eV": 0.3, "0 to 1.5 eV": 0.91}, "shares_at_the_fermi_level_percent": {"Co 3d": 31, "Fe 3d": 30, "Ge 4p": 22, "Ge 4s": 2, "the rest": 14}, "states_at_the_fermi_level_per_eV_per_atom_of_its_element": {"Co 3d": 0.15, "Fe 3d": 0.29, "Ge 4s": 0.024, "Ge 4p": 0.21}}, "structure": {"cell": {"a": 4.003, "c": 2.91}, "sites": [["Co", "2e", 0, 0.5, 0.5], ["Fe", "1a", 0, 0, 0], ["Ge", "1c", 0.5, 0.5, 0]], "relaxed_in": "r²SCAN", "starting_structure": "a calculated one from the Open Quantum Materials Database"}, "ground_state": {"method": "r²SCAN", "program": "our DFT code", "energy_above_hull_meV_per_atom": 50, "magnetic_order": "ferromagnetic"}, "notes_on_the_results": {"notes": ["Within 1.5 eV of the Fermi level the density of states, per eV and atom and averaged over about 0.1 eV, is highest (1.91) at +1.20 eV. Within 1.5 eV of the Fermi level it is lowest (0.19) at −0.45 eV.", "The remaining notes are on the crystal's structure and ground state.", "The crystal lies 50 meV per atom above another structure of this formula, one from the Materials Project in space group Fm-3m."]}, "run_times": {"this_property": ["Our DFT code, r²SCAN single point with density of states (4 atoms, 972 k-points, 5,632-point k-mesh for the density of states, spin-polarised): 51 s on 4 vCPUs (AMD EPYC)."]}}